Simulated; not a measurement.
{"formula": "Sn2P2S6", "space_group": "P2_1/c", "property": "vacancy", "of": {"defect": "S vacancy", "charge": 0}, "method": {"name": "r²SCAN supercell, relaxed in a fixed cell", "program": "dft", "known_error": "In 25 pure metals the vacancy's energy was 0.3 eV from the measured one on average and up to 1.1 eV off, and five vacancies other than O's in compounds with a gap were 0.2 to 1.1 eV too low; no alloy or metallic compound was checked, and of magnetic compounds only two oxides, whose O vacancies were 0.3 and 0.9 eV too high."}, "notes": ["Only the neutral defect was calculated, though in a crystal with a gap a charged one may cost less.", "An element's sites are numbered in the order in which the structure lists them.", "The values leave out spin–orbit coupling.", "The remaining notes are on the crystal's structure and ground state.", "A real form can lie above another if it is made at high pressure or temperature. DFT can also misrank two forms, as r²SCAN puts rutile above anatase, and hcp Co above bcc.", "The gap in r²SCAN is typically 20 to 30% too narrow, by our tests."], "caution": "Some of these results are doubtful; see the notes after them.", "values": {"formation_energy_with_its_atom_put_in_its_element_eV": null, "element_as": null, "change_of_net_moment_muB": null}, "structure": {"cell": {"a": 6.575, "b": 7.657, "c": 11.508, "beta": 123.83}, "sites": [["Sn", "4e", 0.2397, 0.1491, 0.2832], ["P", "4e", 0.1243, 0.605, 0.0711], ["S", "4e", 0.097, 0.2024, 0.94], ["S", "4e", 0.2986, 0.6871, 0.9792], ["S", "4e", 0.3538, 0.0008, 0.7625]], "relaxed_in": "r²SCAN", "starting_structure": "a calculated one from the Materials Project"}, "ground_state": {"method": "r²SCAN", "program": "dft", "energy_above_hull_meV_per_atom": 7, "magnetic_order": "none"}, "notes_on_the_results": {"notes": ["Another defect let the crystal relax to a form that is 5 meV per atom lower, so the crystal is unstable at 0 K, and these numbers are for the undistorted form.", "Its energy isn't settled. Of the 40 atoms over 5.0 Å away, it moves 1 by more than the 0.5 Å that is allowed. The largest such move is Sn's 0.76 Å, so the supercell may be too small for it, or the crystal unstable. In a supercell of 60 atoms that repeats every 10.1 Å, the calculation gave 0.84 eV for the vacancy on S1, against orthorhombic S₈ (space group Fddd). A lone vacancy's energy in this crystal may be very different, so nothing here counts as a value. A learned potential (PET-OMat) gave DFT its first guess.", "The remaining notes are on the crystal's structure and ground state.", "The crystal lies 7 meV per atom above another structure of this formula, a measured one (COD 7222638) in space group Pc."]}, "run_times": {"this_property": ["The learned potential PET-OMat, relaxations of a supercell with a vacancy (59 atoms, 3 defect positions): 62 s on 16 vCPUs (Intel Xeon).", "r²SCAN relaxation in a fixed cell, 7 runs (4 k-points): from 22 s (59 atoms, 13 steps) to 1.9 min (59 atoms, 14 steps) on 16 vCPUs, summing to 7.6 min.", "r²SCAN single point, 19 runs: from 5 s (59 atoms, 4 k-points) to 47 s (59 atoms, 18 k-points) on 16 vCPUs, summing to 9.3 min.", "r²SCAN single point, 2 runs (20 atoms): 12 s (12 k-points) and 43 s (54 k-points) on 4 vCPUs (Intel Xeon).", "Together these used 4.8 vCPU-hours.", "Its runs, timed or not, include those on the perfect crystal, but not any shared ones behind its element's energy."]}}